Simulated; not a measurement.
{"formula": "Ba6NiAg", "space_group": "P-31c", "property": "Bader charges", "method": {"name": "r²SCAN, with Bader's analysis of the density", "program": "our DFT code", "known_error": "In our tests on over 100 crystals, our DFT code's and VASP's mean charges of an element differed by 0.01 e in the median, and by about 0.3 e at most, in perchlorates, where our DFT code's match a calculation with all the electrons."}, "notes": ["Sites are numbered by element in the order of the structure's list, and are given only where an element's atoms differ by 0.05 e or more.", "A range is over the atoms of one site, which the magnetic order or its distortion makes unlike.", "A Bader charge is not an oxidation state: in a salt it's usually smaller, and in an alloy it also counts how the atoms share the space.", "Our own script averages the atoms' charges, and gives any maximum of the density on a bond between two like atoms of a non-metal or metalloid to those atoms.", "Electrons between the atoms, as in an electride, count as an atom's unless the density has a maximum there.", "The remaining notes are on the crystal's structure and ground state.", "r²SCAN can give a metal moments that are too large, or that the real one lacks, and can choose the wrong order."], "caution": "The crystal's structure or ground state is in some doubt; see the notes after the results.", "values": {"mean_charges_e": {"Ba": 0.61, "Ni": -1.99, "Ag": -1.66}, "charges_of_unlike_sites_e": {"Ag": {"from": -1.69, "to": -1.63}}, "mean_basin_volumes_Å3": {"Ba": 52.2, "Ni": 48.7, "Ag": 55.5}}, "structure": {"cell": {"a": 7.954, "c": 15.245}, "sites": [["Ba", "12i", 0.0005, 0.319, 0.6194], ["Ni", "2b", 0, 0, 0], ["Ag", "2c", "1/3", "2/3", 0.25]], "relaxed_in": "r²SCAN", "starting_structure": "a calculated one from the Alexandria database"}, "ground_state": {"method": "r²SCAN", "program": "our DFT code", "energy_above_hull_meV_per_atom": 32, "magnetic_order": "ferrimagnetic", "kind_of_order_is_decided_in_this_method": false}, "notes_on_the_results": {"notes": ["The remaining notes are on the crystal's structure and ground state.", "In its magnetic order, a distortion shifts atoms by up to 0.02 Å, which is averaged out in the structure that is given."]}, "run_times": {"this_property": ["Our DFT code, r²SCAN single point with Bader charges, with its SCF unconverged (32 atoms, 75 k-points, spin-polarised): 29 min on 16 vCPUs (AMD EPYC).", "Our DFT code, r²SCAN single point with Bader charges (32 atoms, 75 k-points, spin-polarised): 33 min on 32 vCPUs (AMD EPYC).", "Together these used 25 vCPU-hours."]}}